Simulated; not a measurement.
{"formula": "CdZn4Se5", "space_group": "R3m", "property": "point defect", "of": {"defect": "Cd vacancy"}, "method": {"name": "r²SCAN supercell at one k-point, searched from several starting structures in PBEsol, corrected for its size, and set against HSE06's band edges", "program": "VASP 6.6.1, with our DFT code for the band edges and the permittivity, and pydefect 0.10.1 for the correction", "known_error": "This sort of defect wasn't checked systematically, but donors' levels deeper than 0.1 eV were 0.4 eV from measured ones on average, and anion vacancies' 0.6 eV, and localised holes were up to 0.8 eV too deep; formation energies were 0.5 eV off for Schottky and Frenkel pairs, nearly all in halides, and a like calculation of neutral oxygen vacancies was 0.8 eV off."}, "notes": ["Charges from +2 to −2 were calculated, in a supercell of 70 atoms whose images lie 10.7 Å apart. There, at one mean-value k-point, away from Γ, VASP relaxed 23 defect structures with PBEsol, and then, with r²SCAN, the best at each charge that the defect held. A relaxation stops, often at its first step in the second functional, once it is predicted to gain under 4 meV more in the first or 8 meV in the second, and that gain is counted. One that runs out of steps may have up to 50 meV left. The size correction (after Kumagai and Oba) uses a static permittivity of 9.6 to 9.8 by axis.", "At a charge of 0 or above, the vacancy's holes can bond the anions around it in many ways. So further starting structures brought those anions together, or moved one towards the empty site. The most promising new structures, if any, were also relaxed in r²SCAN, and count where it finds them clearly lower. A still lower one isn't ruled out.", "Each charge's spin was chosen at a k-point that splits degenerate levels, and in PBEsol unless another came close there, so a higher one may be the true one. Only the nearest neighbours are listed, so longer bonds may be left out.", "The remaining notes are on the crystal's structure and ground state.", "The gap in r²SCAN is typically 20 to 30% too narrow, by our tests."], "caution": "Some of these results are doubtful; see the notes after them.", "values": {"host_band_gap_eV": 1.91, "stable_charges": [0, -1, -2], "further_charges_may_be_stable": true, "transition_levels": [{"charges": "0/-1", "above_valence_band_eV": null, "below_conduction_band_eV": null}, {"charges": "-1/-2", "above_valence_band_eV": 1.11, "below_conduction_band_eV": 0.79, "kind": "hole localised at the defect"}], "formation_energy_with_fermi_level_at_valence_band_top_eV": {"+2": 1.48, "+1": 1.48, "0": null, "-1": 1.56, "-2": 2.67}, "formation_energy_with_fermi_level_in_mid_gap_eV": null, "growth_for_these_energies": {"favours_the_defect": "most", "chemical_potentials_from_elements_at_0_K_eV": {"Cd": -1.53}, "in_equilibrium_with": ["the phases into which the crystal would decompose, in its place", "elemental Se", "solid CdSe from the Materials Project"]}, "opposite_growth": {"chemical_potentials_from_elements_at_0_K_eV": {"Cd": 0.0}, "in_equilibrium_with": ["the phases into which the crystal would decompose, in its place", "elemental Cd"], "adds_to_formation_energy_eV": 1.53}, "unpaired_electrons": {"0": 2, "-1": 1, "-2": 0}}, "structure": {"cell": {"a": 4.061, "c": 50.14}, "sites": [["Cd", "3a", 0, 0, 0], ["Zn", "3a", 0, 0, 0.1979], ["Zn", "3a", 0, 0, 0.4018], ["Zn", "3a", 0, 0, 0.5958], ["Zn", "3a", 0, 0, 0.7998], ["Se", "3a", 0, 0, 0.0526], ["Se", "3a", 0, 0, 0.2468], ["Se", "3a", 0, 0, 0.4507], ["Se", "3a", 0, 0, 0.6445], ["Se", "3a", 0, 0, 0.8487]], "relaxed_in": "r²SCAN", "starting_structure": "a calculated one from the Alexandria database"}, "ground_state": {"method": "r²SCAN", "program": "our DFT code", "energy_above_hull_meV_per_atom": 17, "magnetic_order": "none"}, "notes_on_the_results": {"notes": ["Aligned by the mean electrostatic potential, HSE06's valence-band top lies 0.30 eV below r²SCAN's, and its conduction-band bottom 0.22 eV above r²SCAN's, whose gap is 1.39 eV with the supercell's settings. Unless it is said below, a deep level stays put while those edges move, so its depth changes by that edge's shift.", "At the level (−1/−2) the hole is localised on and around one Se (one with 2 Cd and 1 Zn neighbours). Its energy is taken from the orbital that it empties, in the distorted cell with that orbital filled, since r²SCAN would spread it out, and moves with the valence-band top from r²SCAN to HSE06. In our tests holes that spread this far over their neighbours came out 0.2 to 0.3 eV too deep in a cell of the usual size. It isn't clear whether one of its orbitals shifts with a band edge from r²SCAN to HSE06, which leaves its donor level unsettled.", "At a charge of −2, its 4 nearest Se (at first 2.59 to 2.64 Å away) move about 0.3 Å inwards. At a charge of 0, with two unpaired electrons and 58% of the atoms' spin on three Se, its 4 nearest Se (at first 2.59 to 2.64 Å away) move about 0.3 Å inwards. At a charge of −1 the defect has the localised hole. 28% of its orbital is on one Se, with 38% in all on three more Se, up to 4.3 Å away. The first Se's bond to Zn, of 2.38 Å, lengthens by 0.04 Å, and its 2 bonds to Cd, of 2.55 Å, lengthen by 0.06 Å.", "At a charge of +2 it or the atoms near it can rearrange, but the best such structure that was found misses being stable by 0.01 eV where it comes nearest: one Se atom nearby moves 3.0 Å, into the empty site, and then has 3 Se at 2.49 to 2.76 Å.", "These energies put the crystal 17 meV per atom above its competing phases of other formulas, which is within the functional's error, so it is taken as level with them, which narrows the chemical potentials' range or fixes them.", "The following capture's numbers are only for information, and aren't settled, since the carrier is loosely trapped, and in GaN such a one's emission came out 0.8 eV too low. At a charge of −1 the defect can capture an electron from the conduction-band bottom, which frees 0.79 eV. The atoms then move, by 3.3 amu^½ Å in mass-weighted distance, and give 0.25 eV to phonons, so the emission peaks at 0.54 eV. Of that relaxation, 0.09 eV is the correction for the cell's size, mostly for the ions' polarisation beyond it. The motion and its forces are only those within the cell. By the forces that set off that motion, the phonons' mean energy is 21 meV, and so the Huang–Rhys factor is 12. That makes the band 0.17 eV wide at half its height in the cold, and 0.27 eV at 300 K. The two states' parabolas cross 0.30 eV up, which is the classical barrier to capture without light. Any error in HSE06's gap passes into these energies.", "At a charge of 0 the second hole comes out 1.03 eV less deep than the first, but from plain r²SCAN, which tends to spread such carriers. So that charge may well lie lower, and its energy and levels aren't settled. That charge may be the lowest in mid-gap, so the energy there isn't settled.", "These numbers aren't settled, and are only for information. With the Fermi level at the valence-band top, the formation energy came out at 1.47 eV at a charge of 0. Counted from the valence-band top, the runs put the level (0/−1) at 0.09 eV. In mid-gap the formation energy came out at 0.60 eV.", "With the Fermi level less than 0.57 eV below the conduction-band bottom its energy is below zero, so it would form until it had pushed the Fermi level back.", "The remaining notes are on the crystal's structure and ground state.", "Another structure of this formula, one from the Materials Project in space group I-4m2, lies 8 meV per atom below the crystal."]}, "run_times": {"this_property": ["Our DFT code, r²SCAN single point (10 atoms, 49 k-points): 9 s on 4 vCPUs (AMD EPYC).", "Our DFT code, HSE06 single point (10 atoms, 100 k-points): 84 s on 16 vCPUs (AMD EPYC).", "Our DFT code, r²SCAN single point with band energies (10 atoms, 100 k-points, bands at 4 k-points): 11 s on 4 vCPUs (AMD EPYC).", "Our DFT code, r²SCAN DFPT Γ-point phonons, permittivity and Born charges with their ground state (10 atoms, 121 k-points, further k-points of its own for the field's response): 79 s on 16 vCPUs (AMD EPYC).", "pydefect, finite-size charge corrections, 27 runs: 2 to 6 s each on 4 vCPUs (AMD EPYC), summing to 69 s.", "Its runs, timed or not, include those on the perfect crystal, and any on an element, but not those behind its hull of competing phases."]}}